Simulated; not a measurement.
{"formula": "La2Nb2O5Se2", "space_group": "I4/mmm", "property": "Bader charges", "method": {"name": "r²SCAN, with Bader's analysis of the density", "program": "our DFT code", "known_error": "In our tests on over 100 crystals, our DFT code's and VASP's mean charges of an element differed by 0.01 e in the median, and by about 0.3 e at most, in perchlorates, where our DFT code's match a calculation with all the electrons."}, "notes": ["Sites are numbered by element in the order of the structure's list, and are given only where an element's atoms differ by 0.05 e or more.", "A Bader charge is not an oxidation state: in a salt it's usually smaller, and in an alloy it also counts how the atoms share the space.", "Our own script averages the atoms' charges, and gives any maximum of the density on a bond between two like atoms of a non-metal or metalloid to those atoms.", "Electrons between the atoms, as in an electride, count as an atom's unless the density has a maximum there.", "The remaining notes are on the crystal's structure and ground state.", "Without a U, r²SCAN can turn an insulating oxide or halide with moments into a metal.", "r²SCAN can give a metal moments that are too large, or that the real one lacks, and can choose the wrong order."], "caution": "The crystal's structure or ground state is in some doubt; see the notes after the results.", "structure": {"cell": {"a": 4.095, "c": 23.597}, "sites": [["La", "4e", 0, 0, 0.3416], ["Nb", "4e", 0, 0, 0.0799], ["O", "2a", 0, 0, 0], ["O", "8g", 0, 0.5, 0.0922], ["Se", "4e", 0, 0, 0.2013]], "relaxed_in": "r²SCAN", "starting_structure": "a calculated one from the Alexandria database"}, "values": {"mean_charges_e": {"La": 1.95, "Nb": 2.44, "O": -1.27, "Se": -1.22}, "charges_of_unlike_sites_e": {"O1": -1.11, "O2": -1.31}, "mean_basin_volumes_Å3": {"La": 18.8, "Nb": 11.1, "O": 15.0, "Se": 29.0}}, "ground_state": {"method": "r²SCAN", "program": "our DFT code", "energy_above_hull_meV_per_atom": 94, "magnetic_order": "ferromagnetic", "kind_of_order_is_decided_in_this_method": false}, "notes_on_the_results": {"notes": ["The basins leave out 2% of the cell, where the density is under 0.001 electrons per bohr³.", "The remaining notes are on the crystal's structure and ground state.", "The magnetic order is undecided, since the lowest states are too close to rank with confidence."]}, "run_times": {"this_property": ["Our DFT code, r²SCAN single point with Bader charges (11 atoms, 576 k-points, spin-polarised): 20 s on 16 vCPUs (AMD EPYC)."]}}